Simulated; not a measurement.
{"film": "amorphous In–Zn oxide (In:Zn = 1:5)", "defect": "one H in an oxygen vacancy", "method": "Plane-wave PAW DFT in VASP 6.6.1, with the potentials In_d, Ga_d_GW, Zn, O and H, at 450 eV, in a periodic amorphous cell of about 72 metal atoms, made self-consistent at the one k-point (¼, ¼, ¼). Each run begins with a rough one in PBEsol, which in a charged cell gives a BRMIX warning, as it starts from neutral atoms. Every run is a single point at a structure that r²SCAN relaxed in our DFT code, in a cell that a learned potential had quenched. A defect's structure is a minimum from a search about one site. It needn't be the lowest there, nor its charge the stable one. The cell has one defect for about 100 O, and a uniform background cancels any charge. Its O are matched to the perfect film's by the least movement, which also names any vacant site, and a distance from the defect is from the nearest of that site and its H. r²SCAN and LAK are meta-GGAs, and HSE06 is a screened hybrid. A hyperfine coupling, as ESR or ENDOR sees it, is between the cell's one unpaired electron and a nucleus, with the atoms at rest, scalar relativity and no spin–orbit coupling. It has an isotropic (Fermi contact) part and a dipolar one, and its principal values include both. The core's polarisation is included for O, and left out for the metals. The nuclear g-factors are 5.586 for ¹H, −0.758 for ¹⁷O, 1.231 for ¹¹⁵In, 1.344 for ⁶⁹Ga and 0.350 for ⁶⁷Zn, from PySCF's table. An atom's spin is that within its own sphere, so the atoms' spins add up to less than one, and H's small sphere holds only about 37% of a neutral H atom's. The spread is the share of the atoms over which the spin lies, by the participation ratio of their spins' sizes. The pattern's standard deviation is that in field of all the ESR lines together, resolved splittings included, from the couplings of all the cell's In, Ga and H, taken as those isotopes, over all directions, at a g of 2 and in a much greater field. It isn't one line's width, and where one nucleus gives most of it, ESR may see separate lines. In, Ga and Zn count as bonded to O within 2.65, 2.35 and 2.5 Å, and to H within 2.45, 2.2 and 2.25, and H to O within 1.3.", "film's_making": "The film is modelled by 6 cubic, periodic and stoichiometric cells of 150 atoms, with no surface and no hydrogen of their own. A learned potential cooled each from a melt, at 30 K/ps from 1,900 to 700 K, at no pressure. Most compositions were cooled more slowly, but those like this one then tend to crystallise. 2 more of this film's cells were dropped for beginning to crystallise. r²SCAN relaxed the cells to zero pressure, though a cube keeps a shear stress of about 1 GPa, and aged them: it put a vacancy (neutral, and +2) or a proton at each O, or a hydride beside each metal atom, relaxed, undid that and relaxed again, and kept any form that was over 0.04 eV lower with no O–O or metal–metal bond. A wider search can still find lower ones. A sputtered or ALD film isn't made so, and its structure may differ.", "known_errors": "Such a form is almost never the stable one, and many sites have none. Of about 2,100, 99% lay over the mean of the two neighbouring charges in HSE06, and a neutral H atom by 1.7 to 3.2 eV. In eight small radicals in r²SCAN, each element's largest principal values were on average within 3% of those of PySCF with all electrons. In another, whose spin lies in a p orbital of O, r²SCAN's isotropic part there was 50% too large, and HSE06's 4%. At a Zn with spin in its d shell, the core's term that is left out can exceed the isotropic coupling. In six defects' cells in r²SCAN, four k-points moved the largest isotropic coupling by at most 3%, though in three the gap closed, so a larger cell, which wasn't tried, might not hold the electron so. LAK's and HSE06's values are at r²SCAN's structure, and would differ at their own. No second code has repeated a film.", "lab_check": "Against the largest principal values at ten nuclei, of interstitial Zn in ZnSe, H in CaF₂, muonium in MgO and the radicals ZnH, GaO and InO, HSE06's median miss was 5%, with eight within 30%, which passes our bars of 15% and three quarters. r²SCAN's was 5%, and LAK's 6%. But the only Ga and In among them, in GaO and InO, were 46 and 68% too small in HSE06, 30 and 44% in r²SCAN, and 10 and 12% in LAK. We found no measured coupling of a vacancy, or in a film.", "series": "Hyperfine couplings: single H atoms in oxygen vacancies in amorphous In–Zn oxide (In:Zn = 1:5)", "cell": {"name": "cell 6, site 120", "atoms_with_no_defect": "In12 Zn60 O78", "side_Å": 12.22, "film's_density_g/cm³": 5.92}, "charge": "0", "hydrogen_is": "H on metal", "metals_about_the_vacant_site_in_the_perfect_film": "Zn4", "about_this_form": ["In r²SCAN this form's highest filled level lies over the conduction edge or within 0.3 eV of it, so in a larger cell the band may take its electrons."], "electrons": "one more than O²⁻, OH⁻, H⁻ and H₂ need", "spin's_spread": {"r²SCAN": 0.094, "LAK": 0.081, "HSE06": 0.073}, "atom_with_the_most_spin_in_its_sphere": {"r²SCAN": "Zn 42", "LAK": "Zn 42", "HSE06": "Zn 42"}, "nuclei,_which_are_any_H_and_the_atoms_with_the_most_spin_or_contact_density": [{"nucleus": "¹H of atom 149", "neighbours_(and_how_many_O_each_metal_has)": "Zn at 1.71 Å (3 O), Zn at 1.73 Å (4 O); nearest O at 2.61 and 2.62 Å", "spin_in_s,_p_and_d": {"r²SCAN": "0.013 0.000 0.000", "LAK": "0.012 0.000 0.000", "HSE06": "0.011 0.000 0.000"}, "isotropic_coupling_MHz": {"r²SCAN": 51.8, "LAK": 45.4, "HSE06": 42.8}, "principal_values_MHz": {"r²SCAN": [50.4, 50.5, 54.6], "LAK": [43.7, 43.9, 48.5], "HSE06": [41.0, 41.1, 46.4]}}, {"nucleus": "⁶⁷Zn of atom 42", "neighbours": "O at 1.97, 2.00 and 2.02 Å; nearest metal Zn at 2.72 Å", "from_the_defect_Å": 1.91, "in_the_perfect_film": "O at 1.96, 1.97, 1.99 and 2.06 Å; nearest metal Zn at 2.64 Å", "moved_from_there_Å": 0.06, "spin_in_s,_p_and_d": {"r²SCAN": "0.065 0.047 -0.001", "LAK": "0.072 0.054 -0.003", "HSE06": "0.072 0.051 0.000"}, "isotropic_coupling_MHz": {"r²SCAN": 302, "LAK": 319, "HSE06": 322}, "principal_values_MHz": {"r²SCAN": [293, 294, 317], "LAK": [309, 310, 337], "HSE06": [313, 313, 339]}}, {"nucleus": "⁶⁷Zn of atom 41", "neighbours": "O at 1.95, 1.96 and 1.99 Å; nearest metal Zn at 2.86 Å", "from_the_defect_Å": 1.96, "in_the_perfect_film": "O at 1.96, 1.98, 2.00 and 2.01 Å; nearest metal Zn at 2.83 Å", "moved_from_there_Å": 0.16, "spin_in_s,_p_and_d": {"r²SCAN": "0.035 0.032 0.006", "LAK": "0.036 0.035 0.006", "HSE06": "0.040 0.035 0.006"}, "isotropic_coupling_MHz": {"r²SCAN": 160, "LAK": 159, "HSE06": 175}, "principal_values_MHz": {"r²SCAN": [153, 154, 172], "LAK": [151, 152, 174], "HSE06": [167, 168, 188]}}, {"nucleus": "¹⁷O of atom 133", "neighbours_(and_how_many_O_each_metal_has)": "Zn at 1.91 Å (4 O), Zn at 1.92 Å (4 O), Zn at 2.12 Å (5 O), Zn at 2.14 Å (4 O)", "from_the_defect_Å": 2.78, "in_the_perfect_film": "Zn at 1.90 Å (4 O), Zn at 1.94 Å (4 O), Zn at 2.02 Å (4 O), Zn at 2.06 Å (5 O)", "moved_from_there_Å": 0.08, "spin_in_s,_p_and_d": {"r²SCAN": "0.007 0.045 0.000", "LAK": "0.007 0.050 0.000", "HSE06": "0.008 0.042 0.000"}, "isotropic_coupling_MHz": {"r²SCAN": -64.8, "LAK": -67.7, "HSE06": -72.7}, "principal_values_MHz": {"r²SCAN": [-55.9, -56.0, -82.6], "LAK": [-58.5, -58.6, -86.0], "HSE06": [-63.8, -63.9, -90.4]}}, {"nucleus": "¹⁷O of atom 121", "neighbours_(and_how_many_O_each_metal_has)": "Zn at 1.97 Å (3 O), Zn at 1.97 Å (4 O), In at 2.21 Å (6 O), Zn at 2.23 Å (5 O)", "from_the_defect_Å": 3.24, "in_the_perfect_film": "Zn at 1.96 Å (4 O), Zn at 1.97 Å (4 O), In at 2.18 Å (6 O), Zn at 2.35 Å (5 O)", "moved_from_there_Å": 0.04, "spin_in_s,_p_and_d": {"r²SCAN": "0.004 0.029 0.000", "LAK": "0.004 0.033 0.000", "HSE06": "0.004 0.029 0.000"}, "isotropic_coupling_MHz": {"r²SCAN": -35.2, "LAK": -35.4, "HSE06": -36.8}, "principal_values_MHz": {"r²SCAN": [-29.4, -29.5, -46.7], "LAK": [-29.1, -29.3, -47.7], "HSE06": [-30.6, -30.9, -48.9]}}, {"nucleus": "⁶⁷Zn of atom 58", "neighbours": "O at 1.97, 1.97, 1.99 and 2.04 Å; nearest metal Zn at 2.93 Å", "from_the_defect_Å": 4.66, "in_the_perfect_film": "O at 1.97, 1.97, 1.99 and 2.00 Å; nearest metal Zn at 3.02 Å", "moved_from_there_Å": 0.05, "spin_in_s,_p_and_d": {"r²SCAN": "0.004 0.002 0.000", "LAK": "0.003 0.002 0.000", "HSE06": "0.004 0.002 0.000"}, "isotropic_coupling_MHz": {"r²SCAN": 18.1, "LAK": 15.0, "HSE06": 15.9}, "principal_values_MHz": {"r²SCAN": [17.7, 17.8, 18.7], "LAK": [14.6, 14.7, 15.6], "HSE06": [15.5, 15.6, 16.5]}}, {"nucleus": "¹¹⁵In of atom 7", "neighbours": "O at 2.12, 2.12, 2.21, 2.22, 2.30 and 2.33 Å; nearest metal Zn at 2.97 Å", "from_the_defect_Å": 4.78, "in_the_perfect_film": "O at 2.13, 2.13, 2.18, 2.22, 2.28 and 2.33 Å; nearest metal Zn at 2.93 Å", "moved_from_there_Å": 0.02, "spin_in_s,_p_and_d": {"r²SCAN": "0.005 0.000 0.000", "LAK": "0.004 0.000 0.000", "HSE06": "0.005 0.000 0.000"}, "isotropic_coupling_MHz": {"r²SCAN": 149, "LAK": 107, "HSE06": 133}, "principal_values_MHz": {"r²SCAN": [149, 149, 150], "LAK": [106, 107, 107], "HSE06": [132, 133, 133]}}], "ESR_pattern's_standard_deviation_mT": {"whole": {"r²SCAN": 17.9, "LAK": 12.3, "HSE06": 14.9}, "without_the_nucleus_that_adds_most": {"r²SCAN": 9.4, "LAK": 5.6, "HSE06": 5.9}}, "run_times": ["r²SCAN single point with spin, and hyperfine couplings, in VASP (150 atoms): 1,585 s on 16 vCPUs (AMD EPYC).", "LAK single point with spin, and hyperfine couplings, in VASP (150 atoms): 1,139 s on 16 vCPUs (Intel Xeon).", "HSE06 single point with spin, and hyperfine couplings, in VASP (150 atoms): 2,968 s on 32 vCPUs (AMD EPYC)."]}